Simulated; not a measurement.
{"formula": "CaFeSi2O6", "space_group": "C2/c", "property": "pair of antisites", "of": {"defect": "two of Ca, Fe and Si on each other's sites", "charge": 0}, "method": {"name": "r²SCAN+U (U = 2.5 eV on Fe) supercell, relaxed in a fixed cell", "program": "dft", "known_error": "It wasn't checked against measurement; in our tests larger cells changed it by up to 0.52 eV, and may change it by more where the two atoms aren't neighbours or leave their sites."}, "notes": ["Only the neutral defect was calculated, though in a crystal with a gap a charged one may cost less.", "The remaining notes are on the crystal's structure and ground state.", "In our tests on oxides, the gap in r²SCAN with a U missed measured ones by 0.5 eV on average, and was about as often too wide as too narrow.", "r²SCAN+U can choose the wrong magnetic order, or give one to a crystal that really has none."], "structure": {"cell": {"a": 9.848, "b": 9.034, "c": 5.256, "beta": 104.67}, "sites": [["Ca", "4e", 0, 0.1999, 0.25], ["Fe", "4e", 0, 0.5912, 0.25], ["Si", "8f", 0.2117, 0.0926, 0.7658], ["O", "8f", 0.1199, 0.4085, 0.1546], ["O", "8f", 0.1359, 0.2461, 0.6751], ["O", "8f", 0.1499, 0.0197, 0.006]], "relaxed_in": "r²SCAN+U (U = 2.5 eV on Fe)", "starting_structure": "a measured one from the Crystallography Open Database"}, "values": {"energy_to_exchange_two_nearby_atoms_eV": null}, "ground_state": {"method": "r²SCAN+U", "program": "dft", "energy_above_hull_meV_per_atom": 0, "magnetic_order": "antiferromagnetic"}, "notes_on_the_results": {"notes": ["Its energy isn't settled. It changes how the orbitals are filled over 5.0 Å away, so the supercell has left the crystal's state. In a supercell of 120 atoms that repeats every 10.5 Å, the calculation gave 0.82 eV for the exchange of Ca–Fe (3.24 Å). The swap is set against the supercell relaxed without it, which lies 0.07 eV under the undistorted crystal. A lone swap's energy in this crystal may be very different, so nothing here counts as a value. A learned potential (PET-OMat) gave DFT its first guess."]}, "run_times": {"this_property": ["The learned potential PET-OMat, relaxations of a supercell with an antisite pair (120 atoms, 7 defect positions): 3.0 min on 16 vCPUs (AMD EPYC).", "r²SCAN+U relaxation in a fixed cell, 3 runs (120 atoms, 4 k-points, spin-polarised): from 2.8 min to 4.2 min (both of those: 10 steps) on 16 vCPUs (AMD EPYC), summing to 11 min.", "r²SCAN+U single point, 6 runs (spin-polarised): from 43 s (40 atoms, 36 k-points) to 2.8 min (120 atoms, 12 k-points) on 16 vCPUs (AMD EPYC), summing to 10 min.", "r²SCAN+U single point (40 atoms, 12 k-points, spin-polarised): 23 s on 4 vCPUs (AMD EPYC).", "Together these used 6.4 vCPU-hours.", "Its runs, timed or not, include those on the perfect crystal."]}}